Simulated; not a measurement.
{"formula": "Cs4TeSe", "space_group": "P4/mmm", "property": "lattice thermal conductivity", "of": {"temperature_K": 300}, "method": {"name": "the phonons' Boltzmann equation with three-phonon, four-phonon and isotope scattering, and wave-like tunnelling between branches, on forces from r²SCAN+rVV10", "program": "The DFT code, phono3py 4.13 and FourPhonon 1.3, with our own scripts for the force constants", "known_error": "In our tests near 300 K, some in PBEsol, crystals that were too anharmonic for this method or had imaginary modes came out at 0.3 to 4 times the measured value."}, "notes": ["Te and Se are ordered here on sites with like surroundings, over which a real sample may mix them at random. The conductivity is the ordered model's. Scattering by disorder is left out, so the disordered alloy's may be several times lower, above all where it mixes unlike masses.", "Wavevectors q are in the reciprocal axes of the conventional cell.", "The values leave out spin–orbit coupling.", "The remaining notes are on the crystal's structure and ground state.", "The gap in r²SCAN+rVV10 is typically 20 to 30% too narrow, by our tests."], "caution": "Some of these results are doubtful; see the notes after them.", "structure": {"cell": {"a": 6.062, "c": 8.664}, "sites": [["Cs", "4i", 0, 0.5, 0.2635], ["Te", "1a", 0, 0, 0], ["Se", "1d", 0.5, 0.5, 0.5]], "relaxed_in": "r²SCAN+rVV10", "starting_structure": "a calculated one from the Open Quantum Materials Database"}, "values": {"conductivity_W_per_m_K": null}, "ground_state": {"method": "r²SCAN+rVV10", "program": "dft", "energy_above_hull_meV_per_atom": 25, "magnetic_order": "none"}, "notes_on_the_results": {"notes": ["The conductivity isn't settled, since in displacements as large as thermal motion's at 300 K the cubic forces are 30.4% of the harmonic ones, and we trust force constants of the lattice at rest only up to 30%. Its phonons' widths are on average 4.9% of their frequencies. The fitted force constants give no imaginary phonon.", "The solution itself came to 1.00 W/(m K), as a mean over directions. That and the figures below may be far off, and count as no values. In our tests, crystals that were too anharmonic mostly came out at 0.4 to 0.9 times their measured conductivities, but CuI at 4 times. The force constants were fitted to the forces in 108 randomly displaced supercells, with Born charges found by perturbation theory with r²SCAN.", "By direction, the solution came to 1.02 W/(m K) in the plane of a and b, and 0.96 along c.", "The heat capacity is 0.77 MJ/(m³ K). In displacements as large as classical thermal motion's, the cubic forces are 30% of the harmonic ones. The strongest bonds set that figure, which says little of a loosely held atom. Over all the modes, most of which carry little heat, the phonons' widths are on average 4.9% of their frequencies. Four-phonon collisions make 16% of the scattering of those that carry the heat.", "Half of the heat is carried by phonons below 22 cm⁻¹, and nine tenths below 51, in a spectrum that reaches 117 and whose widest gap runs from 73 to 79. Half is carried by free paths of over 17 nm, in modes that hold 2.9% of the heat capacity. Half is carried by phonons that are faster than 1.1 km/s, and half by those that live longer than 13 ps. These medians follow whichever modes still carry the heat, so more scattering can raise them.", "By frequency, in steps of 10 cm⁻¹ from zero, the shares of the heat are 18, 28, 21, 15, 8 and 6%, with 4% above 60. By branch, counted from the lowest at each wavevector, the first 6 carry 21, 29, 25, 5, 6 and 2%, and the other 12 together 13%.", "These are the 8 modes with the largest shares of the heat on this mesh of 2,025 wavevectors, each with its number of equivalent wavevectors, its frequency, speed and lifetime, and their joint share: branch 2 at q = (1/15, 0, 0), ×4, 4 cm⁻¹, 1.1 km/s, 500 ps, 2.9%; branch 3 at q = (1/15, 0, 0), ×4, 8 cm⁻¹, 2.2 km/s, 110 ps, 2.4%; branch 3 at q = (1/15, 0, 1/9), ×8, 12 cm⁻¹, 2.2 km/s, 51 ps, 2.2%; branch 3 at q = (0, 0, 1/9), ×2, 10 cm⁻¹, 2.3 km/s, 120 ps, 1.8%; branch 2 at q = (1/15, 1/15, 1/9), ×8, 8 cm⁻¹, 1.1 km/s, 170 ps, 1.7%; branch 2 at q = (1/15, 0, 1/9), ×8, 6 cm⁻¹, 1.1 km/s, 150 ps, 1.7%; branch 3 at q = (1/15, 1/15, 0), ×4, 12 cm⁻¹, 2.2 km/s, 82 ps, 1.7%; branch 3 at q = (1/15, 1/15, 1/9), ×8, 15 cm⁻¹, 2.1 km/s, 37 ps, 1.3%. The modes nearest Γ also stand for the longer waves that the mesh misses, so their shares, and those of the lowest frequencies, depend on the mesh. The four-phonon rates are sampled at random, so the lifetime and share of a mode that is scattered mostly that way can be far off.", "It would be 19% higher without four-phonon scattering, the same with one isotope of each element, and 3% lower by relaxation times, which treat every collision as resisting the flow. Tunnelling between modes gives 6% of it, or 0.06 W/(m K), which is left out of the shares of the heat above. Our own correction for the longest sound waves, which phono3py's mesh samples poorly, gives 7% of the conductivity. In grains of 100 nm, whose walls scatter every phonon, it is 0.76 W/(m K), or 76% as much. That includes 0.06 W/(m K) of tunnelling, which was calculated again with the walls' scattering added to the modes' widths. Of the heat in those grains, tunnelling aside, half is carried below 26 cm⁻¹ and nine tenths below 54, and the lowest three branches carry 67%. With tunnelling, the conductivity within such a grain is 0.77 W/(m K) along a, 0.77 along b and 0.73 along c. Tunnelling isn't calculated again for the mean values without four-phonon scattering and with one isotope of each element, but is held at 0.06 W/(m K).", "By the fitted force constants, the lowest optical mode at Γ is 39 cm⁻¹, moving the atoms mostly perpendicular to c, with 60% of its kinetic energy on Cs, 25% on Te and 16% on Se; and the lowest mode of the waves that double the cell, at Z, is 18 cm⁻¹, moving the atoms mostly perpendicular to c, with 67% of its kinetic energy on Cs and 33% on Te. Under 40 cm⁻¹ the fit can be off by tens of cm⁻¹, and can hide a weak instability. A mode can be low because its atoms are heavy, so these shares needn't show which atom is held most loosely.", "At 300 K its phonons are strongly damped. Heat then also shifts their frequencies, which is left out, and can change the value by a third or more.", "A separate calculation of its harmonic spectrum, by frozen waves, found no imaginary mode at its own wavevectors."]}, "run_times": {"this_property": ["Drawing of randomly displaced supercells: 1 s on 4 vCPUs (AMD EPYC).", "r²SCAN+rVV10 single point, 78 runs: from 5 s (24 atoms, 6 k-points) to 23 s (30 atoms, 2×2×2 k-mesh) on 16 vCPUs, summing to 12 min.", "r²SCAN+rVV10 single point, 34 runs: from 15 s (18 atoms, 2×2×2 k-mesh) to 47 s (24 atoms, 4 k-points) on 4 vCPUs, summing to 14 min.", "r²SCAN DFPT permittivity and Born charges with their ground state (6 atoms, 64 k-points, further k-points of its own for the field's response): 32 s on 4 vCPUs (Intel Xeon).", "phono3py and FourPhonon, phonon Boltzmann transport with three-phonon scattering and randomly sampled four-phonon processes, after a fit of force constants to given forces (6 atoms, 2,025 three-phonon q-points): 4.0 min on 16 vCPUs (AMD EPYC).", "Together these used 5.3 vCPU-hours."]}}